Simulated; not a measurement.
{"formula": "Sr4MnRuO8", "space_group": "Cmmm", "property": "relaxed structure and formation energy", "method": {"name": "r²SCAN+U (U = 1.7 eV on Mn)", "program": "dft", "known_error": "On oxides and halides with a U in our tests, it missed measured formation enthalpies by 0.03 eV per atom and volumes by 1% on average. Its competing phases and elements may have used any of our builds. Put on one zero, their energies agreed within 0.13 meV per atom in nine of ten, but about one magnetic run in fifty ended in another state."}, "notes": ["The hull is built from a list of measured and predicted phases of these elements, in the same method. Most of those were relaxed by a learned potential and then loosely by DFT, which in a few left the potential's cell as it was.", "The energies of the metals with a U, and of O₂, F₂ and Cl₂, each have a shift that is fitted to measured formation enthalpies.", "A label such as Sr1 counts that element's sites, in the structure's order.", "The formation energy is relative to fcc Sr (ferromagnetic in r²SCAN, unlike the real metal; the moments lower that metal by about 8 meV per Sr atom), Mn's fitted energy, hcp Ru and O₂'s fitted energy.", "The relaxed crystal is itself among the listed phases, one from the Materials Project.", "Its gap is called direct or indirect in the zone of the magnetic cell, which is twice as large as the crystal's primitive cell and folds its bands.", "The calculation leaves out spin–orbit coupling, which is strong on Ru, and can change or remove the moments, and with them the order and any gap.", "r²SCAN+U can choose the wrong magnetic order, or give one to a crystal that really has none."], "caution": "Some of these results are doubtful; see the notes after them.", "values": {"formation_energy_eV_per_atom": -2.603, "energy_above_hull_meV_per_atom": 0, "band_gap_eV": 0.33, "gap_is_direct": true, "least_direct_gap_eV": 0.33, "density_g_per_cm3": 5.48, "volume_Å3_per_atom": 13.73, "magnetic_order": "antiferromagnetic", "kind_of_order_is_decided_in_this_method": false, "net_moment_μB_per_formula_unit": 0.0, "dimensions_of_bonding": 3, "is_polar": false, "nearest_neighbours_Å": {"Ru–O": 1.92, "Mn–O": 1.94, "Sr–O": 2.44}, "neighbours": {"Sr1 and Sr2": "9 O at 2.44 to 2.80 Å", "Mn": "6 O (2 at 1.94 and 4 at 2.02 Å) [MnO₆ octahedron]", "Ru": "6 O (4 at 1.92 and 2 at 1.99 Å) [RuO₆ octahedron]", "O1": "1 Mn at 1.94 Å and 5 Sr (1 at 2.46 and 4 at 2.79 Å)", "O2": "1 Ru at 1.99 Å and 5 Sr (1 at 2.44, 2 at 2.79 and 2 at 2.80 Å)", "O3": "1 Ru at 1.92 Å, 1 Mn at 2.02 Å (Ru–O–Mn 180°) and 4 Sr (2 at 2.64 and 2 at 2.66 Å)"}, "shortest_distances_of_other_pairs_Å": {"Sr–Mn": 3.3, "Sr–Ru": 3.3, "Sr–Sr": 3.52, "Mn–Ru": 3.94}, "lowest_mixture_of_other_formulas": [{"formula": "Sr6Mn2RuO12", "space_group": "C2/m", "share_of_atoms": 0.75, "formation_energy_eV_per_atom": -2.653, "structure_is_by_analogy": true}, {"formula": "Sr2RuO4", "space_group": "Cmce", "share_of_atoms": 0.25, "formation_energy_eV_per_atom": -2.441, "structure_is_by_analogy": true}], "energy_above_that_mixture_meV_per_atom": -3}, "structure": {"cell": {"a": 5.573, "b": 12.382, "c": 5.572}, "sites": [["Sr", "4i", 0, 0.3553, 0], ["Sr", "4j", 0, 0.1423, 0.5], ["Mn", "2a", 0, 0, 0], ["Ru", "2c", 0.5, 0, 0.5], ["O", "4i", 0, 0.1567, 0], ["O", "4j", 0, 0.3391, 0.5], ["O", "8o", 0.2559, 0, 0.256]], "relaxed_in": "r²SCAN+U (U = 1.7 eV on Mn)", "before_relaxation": {"source": "a calculated one from the Materials Project", "space_group": "Cmmm", "cell": {"a": 5.657, "b": 12.489, "c": 5.656}, "sites": [["Sr", "4i", 0, 0.3555, 0], ["Sr", "4j", 0, 0.1424, 0.5], ["Mn", "2a", 0, 0, 0], ["Ru", "2c", 0.5, 0, 0.5], ["O", "4i", 0, 0.1574, 0], ["O", "4j", 0, 0.3383, 0.5], ["O", "8o", 0.2548, 0, 0.2548]]}}, "notes_on_the_results": {"notes": ["A learned potential took the relaxation's first steps, and DFT finished it. Its relaxation looked for no distortion of lower symmetry, except any that an order of spins or orbitals brings. A separate calculation of its harmonic phonons, in the same method, gave an imaginary mode. That may mean that the crystal would distort at 0 K, but in a metal or a magnet it can also be only an error of that calculation. These values are for the structure as given.", "Through its 9 O, Sr1 shares faces with 5 Sr, 2 Mn and 2 Ru, edges with 4 Sr, and corners with 8 Sr and 1 Mn. Through its 9 O, Sr2 shares faces with 5 Sr, 2 Mn and 2 Ru, edges with 4 Sr, and corners with 8 Sr and 1 Ru. Through its 6 O, Mn shares faces with 8 Sr, and corners with 2 Sr and 4 Ru. Through its 6 O, Ru shares faces with 8 Sr, and corners with 2 Sr and 4 Mn.", "Another structure of this formula, one from the Materials Project in space group P4/mmm, lies 11 meV per atom above the crystal.", "The magnetic order is undecided, since the lowest states are too close to rank with confidence.", "The gap depends on the order: in r²SCAN+U and on the same k-points, another state, with a net moment of 1.0 μB per formula unit, has a gap that is 0.10 eV narrower.", "Occupations of the d shells' natural orbitals, out of 1 for each spin, with U = 1.7 eV on Mn: Mn, majority 0.99 × 2, 0.98, 0.96, 0.47 and minority 0.24, 0.15, 0.10 × 2, 0.08.", "The electrons with a U may settle in several states, and this is the lowest that a search found in this cell.", "The crystal has moments on Ru, which has no U, and in our tests on such compounds the gap in r²SCAN+U was typically a third of HSE06's."]}, "run_times": {"relaxation_and_ground_state": ["r²SCAN+U single point, 9 runs (spin-polarised): from 14 s (14 atoms, 48 k-points) to 26 s (14 atoms, 144 k-points, light settings) on 4 vCPUs (AMD EPYC), summing to 3.2 min.", "r²SCAN+U single point, 10 runs (spin-polarised): from 11 s (28 atoms, 60 k-points, light settings) to 71 s (28 atoms, 120 k-points) on 16 vCPUs (AMD EPYC), summing to 4.0 min.", "r²SCAN+U search for the lowest filling of the orbitals, 2 runs (spin-polarised, light settings): 18 s (28 atoms, 8 k-points) and 21 s (14 atoms, 3×3×3 k-mesh) on 4 vCPUs (AMD EPYC).", "r²SCAN+U relaxation, 5 runs (spin-polarised): from 13 s (14 atoms, 120 k-points, 5 steps) to 39 s (28 atoms, 72 k-points, 6 steps) on 16 vCPUs (AMD EPYC), summing to 2.5 min.", "r²SCAN+U single point with band energies, 3 runs (28 atoms, 120 k-points, spin-polarised): from 37 s (bands at 30 k-points) to 53 s (bands at 94 k-points) on 16 vCPUs (AMD EPYC), summing to 2.2 min.", "Together these used 2.6 vCPU-hours."]}}